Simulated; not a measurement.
{"formula": "KErP2S7", "space_group": "P2_1/c", "property": "elastic stiffness", "method": {"name": "r²SCAN, from the stresses under strains of about 1% with the atoms relaxed, at 0 K", "program": "our DFT code", "known_error": "In our tests of r²SCAN on semiconductors and insulators without moments, the bulk modulus was typically 6% from the measured one (167 crystals), and the shear modulus 4%, mostly too high (57)."}, "notes": ["The constants are the independent ones, in Voigt's notation, with x along a and y in the plane of a and b.", "The first three moduli are a polycrystal's, as Hill's means of Reuss's and Voigt's bounds, and they give the sound speeds and the Debye temperature. The hydrostatic bulk modulus is a single crystal's, in the limit of zero pressure. The minimum conductivity is Cahill's estimate of what vibrations alone would carry in the same solid fully disordered, at high temperature, and isn't the crystal's.", "An elastically stable crystal can still have unstable vibrations.", "With 4f held in the core, any softening from those electrons' order or their response to a strain is left out. In our tests on 19 such crystals of trivalent lanthanides, eight of them elements, the bulk modulus was typically 4% from the measured one.", "The remaining notes are on the crystal's structure and ground state.", "Er is calculated as trivalent, with its 4f electrons held in the core, so their moment and levels are left out. Its PAW file is pslibrary's, regenerated with an added f projector that was set by agreement with VASP.", "The gap in r²SCAN is usually too narrow, but the 4f levels that are left out, above all Pr's and Tb's, can really lie inside a wide gap, and make the real one narrower still."], "structure": {"cell": {"a": 9.577, "b": 12.34, "c": 8.977, "beta": 90.15}, "sites": [["K", "4e", 0.1093, 0.1901, 0.1294], ["Er", "4e", 0.3584, 0.6429, 0.6076], ["P", "4e", 0.2255, 0.6063, 0.976], ["P", "4e", 0.323, 0.0341, 0.8015], ["S", "4e", 0.1306, 0.7118, 0.1139], ["S", "4e", 0.1319, 0.5575, 0.7876], ["S", "4e", 0.1739, 0.5319, 0.4307], ["S", "4e", 0.2572, 0.0487, 0.5762], ["S", "4e", 0.3544, 0.1921, 0.8542], ["S", "4e", 0.4077, 0.6796, 0.9188], ["S", "4e", 0.5, 0.5545, 0.3211]], "relaxed_in": "r²SCAN", "starting_structure": "a calculated one from the Materials Project"}, "values": {"bulk_modulus_GPa": 23.7, "shear_modulus_GPa": 12.7, "young_modulus_GPa": 32.4, "poisson_ratio": 0.27, "elastically_stable": true, "elastic_constants_GPa": {"C11": 34.8, "C12": 14.1, "C13": 14.0, "C22": 36.9, "C23": 14.1, "C33": 63.7, "C44": 17.6, "C55": 13.6, "C66": 7.1, "C15": -2.3, "C25": 3.1, "C35": 0.9, "C46": 1.9}, "density_g_per_cm3": 3.09, "hydrostatic_bulk_modulus_GPa": 23.0, "bulk_modulus_bounds_GPa": [23.0, 24.4], "shear_modulus_bounds_GPa": [11.6, 13.9], "universal_anisotropy_index": 1.0, "bulk_over_shear_modulus": 1.86, "young_moduli_along_x_y_z_GPa": [27.3, 28.9, 55.7], "linear_compressibilities_along_x_y_z_per_TPa": [18.6, 17.1, 7.85], "longitudinal_sound_speed_km_per_s": 3.63, "transverse_sound_speed_km_per_s": 2.03, "mean_sound_speed_km_per_s": 2.26, "debye_temperature_K": 233, "minimum_lattice_thermal_conductivity_W_per_m_K": 0.51}, "ground_state": {"method": "r²SCAN", "program": "our DFT code", "energy_above_hull_meV_per_atom": 0, "magnetic_order_without_4f_moments": "none"}, "run_times": {"this_property": ["Our DFT code, r²SCAN relaxation in a fixed cell for the elastic constants, 9 runs (44 atoms, 24 k-points): from 36 s (4 steps) to 68 s (6 steps) on 16 vCPUs (AMD EPYC), summing to 8.2 min."]}}